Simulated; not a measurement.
{"formula": "TiSb", "space_group": "Cmcm", "property": "relaxed structure and formation energy", "method": {"name": "r²SCAN", "program": "dft", "known_error": "On compounds other than oxides and halides in our tests, it missed measured formation enthalpies by 0.06 eV per atom and volumes by 1.6% on average. Its competing phases and elements may have used any of our builds. Put on one zero, their energies agreed within 0.13 meV per atom in nine of ten, but about one magnetic run in fifty ended in another state."}, "notes": ["A learned potential took the relaxation's first steps, and DFT finished it. No distortion of lower symmetry was looked for, except any that an order of spins or orbitals brings, so the crystal may be unstable against one.", "The values with spin–orbit coupling rest on a further run, with no atom moved and the spins started along c. All the others leave it out.", "The hull is built from a list of measured and predicted phases of these elements, in the same method. Most of those were relaxed by a learned potential and then loosely by DFT, which in a few left the potential's cell as it was.", "In our tests the cohesive energies of 22 transition metals missed by 0.4 eV per atom on average, and a compound carries its elements' errors in proportion.", "The states at the Fermi level are averaged over about 0.1 eV.", "A label such as Ti1 counts that element's sites, in the structure's order.", "The formation energy is relative to ω-Ti (lower in r²SCAN than its usual form) and rhombohedral Sb."], "caution": "Some of these results are doubtful; see the notes after them.", "structure": {"cell": {"a": 3.683, "b": 9.995, "c": 13.289}, "sites": [["Ti", "4c", 0, 0.1177, 0.25], ["Ti", "8f", 0, 0.431, 0.1091], ["Sb", "4c", 0, 0.8297, 0.25], ["Sb", "8f", 0, 0.1411, 0.0484]], "relaxed_in": "r²SCAN", "before_relaxation": {"source": "a calculated one from the Alexandria database", "space_group": "Cmcm", "cell": {"a": 3.653, "b": 10.051, "c": 13.386}, "sites": [["Ti", "4c", 0, 0.112, 0.25], ["Ti", "8f", 0, 0.4303, 0.1096], ["Sb", "4c", 0, 0.8251, 0.25], ["Sb", "8f", 0, 0.1411, 0.0492]]}}, "values": {"formation_energy_eV_per_atom": -0.535, "energy_above_hull_meV_per_atom": 32, "cohesive_energy_eV_per_atom": 4.15, "band_gap_eV": 0.0, "states_at_fermi_level_per_eV_per_atom": 0.57, "unenhanced_sommerfeld_coefficient_mJ_per_K2_per_mol_of_atoms": 1.34, "density_g_per_cm3": 6.91, "volume_Å3_per_atom": 20.38, "magnetic_order": "antiferromagnetic", "kind_of_order_is_decided_in_this_method": true, "net_moment_μB_per_formula_unit": 0.0, "formation_energy_with_spin_orbit_eV_per_atom": -0.534, "band_gap_with_spin_orbit_eV": 0.0, "states_at_fermi_level_with_spin_orbit_per_eV_per_atom": 0.57, "dimensions_of_bonding": 3, "is_polar": false, "nearest_neighbours_Å": {"Ti–Sb": 2.69}, "neighbours": {"Ti1": "5 Sb (2 at 2.69, 2 at 2.81 and 1 at 2.88 Å) and 4 Ti at 3.22 Å", "Ti2": "7 Sb at 2.82 to 3.01 Å and 3 Ti (1 at 3.21 and 2 at 3.22 Å)", "Sb1": "7 Ti (2 at 2.81, 4 at 2.82 and 1 at 2.88 Å)", "Sb2": "6 Ti at 2.69 to 3.01 Å and 3 Sb (1 at 3.10 and 2 at 3.13 Å)"}, "lowest_mixture_of_other_formulas": [{"formula": "Ti10Sb7", "space_group": "P-31m", "share_of_atoms": 0.654, "formation_energy_eV_per_atom": -0.566, "structure_is_by_analogy": true}, {"formula": "TiSb2", "space_group": "I4/mcm", "share_of_atoms": 0.346, "formation_energy_eV_per_atom": -0.417, "structure_is_from": "the Materials Project"}], "energy_above_that_mixture_meV_per_atom": -21}, "measured": ["Measured on TiSb (P63/mmc): formation enthalpy -140.6 kJ/mol, or -0.7286 eV/atom (combustion calorimetry).", "Measured on TiSb (P63/mmc): formation enthalpy -127 kJ/mol (give or take 0.025, at 298 K, by direct synthesis calorimetry).", "Measured on TiSb (P63/mmc): volume 22.91 Å³/atom (diffraction)."], "notes_on_the_results": {"notes": ["The crystal lies 32 meV per atom above another structure of this formula, a measured one (COD 1531830) in space group P6_3/mmc. That structure has a formation energy of −0.567 eV per atom and 22.1 Å³ per atom, and is listed with 4 atoms in its primitive cell. On its own mesh of k-points, that structure's gap is zero in r²SCAN.", "The relaxed crystal is itself among the listed phases, one built by analogy with a form of HfSb.", "DFT often gives a metal weak moments that the real one lacks, so this one's may not be real."]}, "run_times": {"relaxation_and_ground_state": ["The learned potential PET-MAD, first guess at the structure, which DFT may not use (12 atoms): 12 s on 4 vCPUs (AMD EPYC).", "r²SCAN single point, 3 runs (12 atoms): from 15 s (180 k-points, light settings) to 33 s (160 k-points, spin-polarised, light settings) on 4 vCPUs (Intel Xeon), summing to 74 s.", "r²SCAN single point, 14 runs (spin-polarised): from 10 s (24 atoms, 80 k-points, light settings) to 71 s (24 atoms, 192 k-points) on 16 vCPUs, summing to 6.7 min.", "r²SCAN relaxation, 2 runs (spin-polarised, 5 steps): 31 s (12 atoms, 160 k-points) and 52 s (24 atoms, 80 k-points) on 16 vCPUs (Intel Xeon).", "r²SCAN single point with band energies (12 atoms, 384 k-points, bands at 198 k-points, spin-polarised): 77 s on 16 vCPUs (Intel Xeon).", "r²SCAN single point with density of states (12 atoms, 96 k-points, 768-point k-mesh for the density of states, spin-polarised): 26 s on 16 vCPUs (Intel Xeon).", "r²SCAN+SOC single point with density of states (12 atoms, 96 k-points, 768-point k-mesh for the density of states): 65 s on 16 vCPUs (AMD EPYC).", "Together these used 3.0 vCPU-hours."]}}